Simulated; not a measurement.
{"formula": "Y3RhPt2Al2Sn", "space_group": "Amm2", "property": "Mössbauer parameters", "of": {"nucleus": "119Sn"}, "method": {"name": "r²SCAN", "program": "dft", "known_error": "In our tests its isomer shifts missed 27 measured ones by 0.12 mm/s on average, and its splittings were typically a quarter off, and too large for tin(II)."}, "notes": ["The parameters are for atoms at rest. Velocities are for the γ ray of 23.87 keV. The splitting has the sign of eQVzz, for the excited level's tabulated quadrupole moment Q of −132 mb (Stone, IAEA, INDC(NDS)-0833, 2021).", "The isomer shift is against CaSnO₃ or SnO₂, from the density at the nucleus by a straight line that is fitted to the measured shifts of 27 sites. How well it ranks similar crystals hasn't been tested.", "Spin–orbit coupling is left out, which can move the gradients at and beside Pt and Sn. In our tests it moved some heavy elements' by next to nothing, and Bi's in Bi₂Se₃ by over half."], "values": {"sites": {"Sn": {"isomer_shift_mm_per_s": 1.72, "quadrupole_splitting_mm_per_s": 0.44, "Vzz_1e21_V_per_m2": -5.13, "asymmetry": 0.52, "Vzz_axis": "along b"}}}, "structure": {"cell": {"a": 3.885, "b": 12.606, "c": 7.424}, "sites": [["Y", "2a", 0, 0, 0], ["Y", "4d", 0, 0.208, 0.3852], ["Rh", "2a", 0, 0, 0.614], ["Pt", "4e", 0.5, 0.1714, 0.0862], ["Al", "4e", 0.5, 0.121, 0.7155], ["Sn", "2b", 0.5, 0, 0.3492]], "relaxed_in": "r²SCAN", "starting_structure": "a calculated one from the Open Quantum Materials Database"}, "ground_state": {"method": "r²SCAN", "program": "dft", "energy_above_hull_meV_per_atom": 51, "magnetic_order": "none"}, "notes_on_the_results": {"notes": ["At Sn, a coarser mesh of k-points changes the quadrupole splitting by 0.03 mm/s.", "By Löwdin's projections, Sn's valence shell holds 1.33 s and 2.97 p electrons, of which the p orbital along the axis of Vzz holds 1.06 electrons, and the two across it 0.95 each on average. These counts move charge from anions to cations, so they compare only between sites with like neighbours, and to about 0.03 electron. In our tests an imbalance of under 0.2 electron followed the gradient poorly. In a few test crystals an s electron was worth about +3.6 mm/s of shift, and a p electron −0.4."]}, "run_times": {"this_property": ["r²SCAN single point with electric field gradients, 2 runs (9 atoms): 19 s (1,092 k-points) and 39 s (2,541 k-points) on 16 vCPUs (AMD EPYC).", "r²SCAN single point (9 atoms, 480 k-points): 44 s on 4 vCPUs (AMD EPYC).", "Together these used 18 vCPU-minutes."]}}